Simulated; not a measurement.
{"material": "amorphous Al₅₄Y₃₂Sr₁₄ oxide", "nominal_atomic_percent": {"Al": 22.22, "O": 58.85, "Sr": 5.76, "Y": 13.17}, "how_its_cells_were_made": "The learned potential PET-MAD-S 1.6 cooled 6 melts of about 102 atoms (starting temperature 3800 to 4200 K) at 83 to 92 K/ps, with its pressure corrected to DFT's, to 45% of their starting temperature, and then to 300 K in a few ps. VASP, in r²SCAN+rVV10 without spin, then relaxed each glass's atoms and volume at 0 K. Springs kept the hot anions from pairing. So fast a quench leaves more disorder than a real glass has, and the composition may really crystallise or unmix.", "cell": "Number 6 of 6. One cell's values scatter about the glass's.", "atoms_in_the_cell": {"Al": 23, "O": 60, "Sr": 6, "Y": 13}, "structure": {"method": "A learned potential's quench, last relaxed in r²SCAN+rVV10 by our DFT code.", "cubic_cell_side_angstrom": 11.235, "positions_angstrom": {"Al": [[10.25, 5.06, 10.62], [1.11, 3.75, 3.6], [7.09, 10.71, 5.79], [0.3, 9.82, 9.51], [3.46, 10.79, 4.02], [7.09, 5.53, 6.97], [4.24, 7.93, 2.63], [6.28, 1.21, 3.47], [7.96, 3.9, 9.44], [1.95, 4.19, 0.44], [6.48, 6.06, 3.52], [0.76, 8.28, 5.63], [8.32, 0.54, 7.96], [5.99, 7.02, 8.94], [10.47, 2.68, 5.25], [6.14, 2.36, 7.69], [6.18, 3.46, 1.13], [7.28, 3.64, 5.14], [0.03, 0.78, 7.51], [2.38, 10.3, 7.03], [9.97, 7.34, 0.22], [8.33, 9.44, 10.23], [10.05, 0.18, 0.69]], "O": [[2.74, 4.93, 8.09], [9.9, 9.19, 9.39], [4.62, 0.71, 3.41], [6.81, 5.33, 5.02], [3.6, 10.89, 8.1], [9.9, 1.09, 8.52], [3.1, 10.51, 0.03], [10.78, 1.1, 5.89], [5.36, 6.22, 10.42], [5.66, 6.45, 7.32], [2.25, 2.81, 10.6], [2.65, 7.9, 1.82], [6.63, 1.8, 1.78], [0.76, 10.44, 7.88], [9.19, 5.71, 0.66], [7.66, 10.82, 9.28], [11.0, 4.96, 3.47], [10.98, 7.96, 1.5], [7.47, 7.28, 2.84], [5.22, 8.19, 1.17], [2.18, 10.83, 2.83], [10.72, 6.6, 10.04], [2.03, 4.38, 2.2], [5.42, 0.47, 10.34], [7.31, 3.58, 11.06], [1.46, 8.68, 10.18], [6.15, 2.67, 4.35], [9.71, 3.89, 9.47], [0.08, 3.88, 6.23], [4.6, 8.25, 9.02], [8.58, 6.4, 6.56], [0.04, 2.35, 3.65], [0.18, 4.12, 0.28], [7.5, 2.25, 8.86], [0.16, 11.13, 10.75], [7.3, 11.15, 4.1], [2.24, 8.61, 6.56], [1.28, 1.81, 8.21], [2.45, 11.14, 5.46], [5.99, 9.51, 6.38], [9.64, 1.83, 0.4], [4.74, 6.47, 3.51], [2.41, 3.56, 4.75], [7.33, 5.39, 8.83], [7.29, 8.3, 9.1], [6.62, 4.78, 2.23], [11.0, 9.37, 4.71], [10.72, 10.83, 2.15], [6.73, 0.86, 6.94], [4.53, 2.64, 8.33], [6.89, 3.7, 6.85], [8.96, 3.4, 4.8], [8.44, 8.17, 0.25], [4.53, 3.6, 0.67], [8.6, 10.42, 6.73], [10.98, 7.48, 6.85], [1.08, 6.89, 4.62], [4.23, 9.23, 3.79], [8.49, 10.63, 0.44], [2.58, 5.68, 10.91]], "Sr": [[5.0, 10.69, 1.31], [8.96, 9.21, 2.84], [4.42, 7.74, 5.83], [4.21, 3.84, 3.28], [1.38, 6.82, 8.57], [9.38, 3.63, 2.12]], "Y": [[4.12, 4.42, 9.77], [3.57, 7.76, 10.88], [1.37, 9.77, 1.13], [3.35, 0.95, 9.85], [1.05, 6.54, 2.53], [0.47, 0.08, 4.08], [6.99, 6.64, 0.74], [5.61, 10.08, 8.49], [11.21, 2.29, 10.06], [9.03, 8.33, 7.48], [2.28, 3.3, 6.91], [10.43, 5.72, 5.53], [7.42, 1.22, 10.87]]}}, "density": {"method": "The volume that VASP's r²SCAN+rVV10 gave after the learned potential's quench.", "known_error": "It was 4% from the measured density (root mean square) in 45 oxide glasses and dense films.", "g_per_cm3": 3.82}, "thermal_conductivity": {"method": "Calculated by the harmonic theory of Allen and Feldman, in r²SCAN+rVV10 without spin, by our plane-wave PAW DFT code. That relaxed the cell's atoms again at its volume, to 0.003 eV/Å, and found its force constants by perturbation theory, at 500 eV and Γ. They were interpolated to 4×4×4 wavevectors, with the long-ranged forces of the Born charges. A mode's diffusivity sums its couplings to the others by the heat flux, and we gave that sum's delta function a Gaussian's standard deviation of 1.2 meV, which is four spacings of the lower half of the modes. The modes have Bose–Einstein statistics, and the structure is frozen at every temperature. Anharmonicity, the long free paths of sound waves, any electrons' heat and a film's interfaces are left out.", "known_error": "It usually reads low, and it failed its check on films. For about 55 bulk oxide glasses at room temperature, it gave a median 0.8 of the measured value, and 0.65 to 1.1 for eight in ten. About a quarter of those were measured as diffusivities, which we multiplied by our own heat capacities. For 19 oxide and nitride films the median was 0.8 too, but that range was 0.5 to 1.6, and it predicted the changes between one laboratory's films no better than assuming none. In–Zn and In–Ga–Zn oxides read 0.45 to 0.75, and no oxide of Hf or Zr could be checked. Other temperatures are nearly unchecked, and the cold values can be much lower still, as Si₃N₄'s was at 100 K.", "at_300_k_w_per_m_k": 0.82, "along_x_y_and_z_at_300_k_w_per_m_k": [0.785, 0.843, 0.831], "by_temperature_w_per_m_k": {"100 K": 0.407, "150 K": 0.568, "200 K": 0.682, "250 K": 0.762, "300 K": 0.82, "400 K": 0.892, "500 K": 0.933, "600 K": 0.958}}, "dielectric_response": {"method": "Perturbation theory in r²SCAN+rVV10 by our DFT code, on a shifted 2×2×2 mesh, with the ions' part from the harmonic modes at Γ. One soft mode can dominate that part in a cell.", "known_error": "These weren't themselves checked against measurements. In 356 oxide cells both constants were a median 2% above those of a method in VASP, whose static constant erred by about 25% against measured oxides. That one was 1.6 to 1.8 times too high for five of nine films with much La or Zr, and only 0.4 to 0.6 of the four highest measured constants, those of Nb₂O₅, SrTa₂O₆, LaLuO₃ and a bismuth borate.", "electronic_dielectric_constant": 3.05, "static_dielectric_constant": 10.8, "mean_born_charges_e": {"Al": 2.57, "O": -1.99, "Sr": 2.45, "Y": 3.52}}, "run_times": ["r²SCAN+rVV10 relaxation, perturbation theory with a field and Allen–Feldman sums in our DFT code (102 atoms): 510 s on 16 vCPUs (AMD EPYC)."]}